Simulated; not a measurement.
{"formula": "CaCuAuP", "space_group": "P4/nmm", "property": "orbital make-up of the electronic states", "method": {"name": "r²SCAN, with Löwdin's projections of the states", "program": "our DFT code", "known_error": "In our tests on 61 crystals, our DFT code and VASP agreed within 0.05 eV on a centre and 1 point on a share nine times in ten, but another choice of orbitals often changes a share by 10 to 60% of itself, and typically moves a centre by 0.1 eV, or by 0.3 for an early metal's d and 0.7 for a metal's p."}, "notes": ["Our DFT code projects the states on free atoms' orbitals, made orthogonal by Löwdin's method, and our own script averages over energy, so counts and shares are approximate.", "A shell's centre is the mean energy of the middle 80% of its filled states, over all its element's atoms, and its marks are the means around their 10% and 90% points. Its count includes its share of the bonds, so a formally empty shell has one too.", "Energies are from the Fermi level, and states are counted down to −12 eV, or −17 for P 3p. A shell may have gaps between its marks, so its centre is a mean and needn't be a level. Weight in a distant band can pull a mark far out, and the centre too.", "Densities of states are of both spins, and are converged to about 5%, except beside narrow peaks and in dips. Those at the Fermi level are averaged over about 0.1 eV, so beside a steep edge they take in its tail.", "The rest of the states lies in shells that aren't named, such as most elements' outer s, or in no orbital, as between the atoms. Most metals' empty p shells aren't projected on, so their neighbours' counts and shares take in part of that weight.", "The empty d shell of Ca is projected on for the shares, and not for the counts.", "The d shell of Ca is wide enough to take in part of the neighbours' states, so its weight at the Fermi level can be too high.", "These states are calculated without spin–orbit coupling, which would split Au 5d."], "structure": {"origin_choice": 2, "cell": {"a": 3.841, "c": 10.163}, "sites": [["Ca", "2c", 0.25, 0.25, 0.2482], ["Cu", "2a", 0.75, 0.25, 0], ["Au", "2b", 0.75, 0.25, 0.5], ["P", "2c", 0.25, 0.25, 0.8631]], "relaxed_in": "r²SCAN", "starting_structure": "a calculated one from the Alexandria database"}, "values": {"filled_shells": {"Cu 3d": {"electrons_per_atom": 9.7, "centre_eV": -3.19, "lower_mark_eV": -4.5, "upper_mark_eV": -1.6}, "Au 5d": {"electrons_per_atom": 9.8, "centre_eV": -4.27, "lower_mark_eV": -5.8, "upper_mark_eV": -2.8}, "P 3p": {"electrons_per_atom": 4.5, "centre_eV": -3.04, "lower_mark_eV": -5.5, "upper_mark_eV": -0.5}}, "states_at_the_fermi_level_per_eV_per_atom": 0.35, "mean_states_per_eV_per_atom_in_ranges_from_the_fermi_level": {"−1.5 to 0 eV": 0.53, "−0.3 to 0 eV": 0.43, "0 to 0.3 eV": 0.27, "0 to 1.5 eV": 0.18}, "shares_at_the_fermi_level_percent": {"P 3p": 43, "Cu 3d": 19, "Ca 3d": 13, "Au 5d": 4, "the rest": 21}, "states_at_the_fermi_level_per_eV_per_atom_of_its_element": {"Ca 3d": 0.19, "Cu 3d": 0.26, "Au 5d": 0.053, "P 3p": 0.6}}, "ground_state": {"method": "r²SCAN", "program": "our DFT code", "energy_above_hull_meV_per_atom": 71, "magnetic_order": "none"}, "notes_on_the_results": {"notes": ["Within 1.5 eV of the Fermi level the density of states, per eV and atom and averaged over about 0.1 eV, is highest (0.64) at the lower end of that range. Within 1.5 eV of the Fermi level it is lowest (0.11) at +0.85 eV."]}, "run_times": {"this_property": ["Our DFT code, r²SCAN single point with density of states, 2 runs (8 atoms, 324 k-points, 2,023-point k-mesh for the density of states): 13 to 16 s each on 16 vCPUs (AMD EPYC).", "Of these, the runs added for the analysis of the shells (methods run: r²SCAN) used 3.5 vCPU-minutes.", "Of these, the runs added for the analysis of the Fermi level (methods run: r²SCAN) used 4.3 vCPU-minutes.", "A calculation may also rest on runs that weren't added for it."]}}